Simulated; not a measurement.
{"formula": "CuInS2", "space_group": "Pna2_1", "property": "Seebeck coefficient against doping and temperature", "of": {"carriers": "electrons"}, "method": {"name": "Boltzmann equation at a constant relaxation time, on r²SCAN's bands with spin–orbit coupling", "program": "The DFT code and BoltzTraP2 26.3.1", "known_error": "In our tests on 18 doped crystals with gaps under 1 eV in r²SCAN, it missed 76 measured coefficients by 24 μV/K in the median, and nine in ten by under 100."}, "notes": ["BoltzTraP2 interpolated the bands from 122 k-points that symmetry leaves distinct, and misses further points near the edges by about 1 meV.", "The undoped values hang on the gap, and the coefficient above all on the assumption that electrons and holes have the same relaxation time. At 300 K they hold only for a perfect crystal, since a real one's defects can outnumber so few carriers.", "Each mass is that of one parabolic band with as many electrons and the same conductivity or Seebeck coefficient. Those are of the electrons alone, and count the undoped crystal's own among them.", "The values without an axis are for grains of all orientations side by side.", "While one sign of carrier conducts, the coefficient depends on how the relaxation time changes with energy, and not on its length. The second set of values has scattering in proportion to the density of states, which in doped crystals missed measurements by more, nearly always falling short, and sometimes had the wrong sign.", "The highest power factor is sought among the dopings of 10¹⁷ to 10²¹ per cm³ that give the coefficient the carriers' own sign, and leave the Fermi level within 0.5 eV of the gap.", "Doping only moves the Fermi level in the static crystal's bands, which is crude at 10²¹ per cm³. Phonon drag and polarons are left out, and whether the crystal can be so doped or so heated isn't calculated.", "The remaining notes are on the crystal's structure and ground state.", "r²SCAN puts Cu's and Ag's filled d levels too high, so such a compound's gap is typically 0.6 to 1.1 eV too narrow, and can close."], "caution": "Some of these results are doubtful; see the notes after them.", "structure": {"cell": {"a": 6.769, "b": 7.797, "c": 6.432}, "sites": [["Cu", "4a", 0.0839, 0.1255, 0], ["In", "4a", 0.0869, 0.624, 0.002], ["S", "4a", 0.0714, 0.1117, 0.6425], ["S", "4a", 0.0925, 0.6389, 0.6143]], "relaxed_in": "r²SCAN", "starting_structure": "a calculated one from the Open Quantum Materials Database"}, "values": {"net_doping_per_cm3": [1e+18, 1e+19, 1e+20, 1e+21], "seebeck_coefficient_microvolt_per_K": {"300 K": [-200, -70, -24, null], "600 K": [-266, -133, -49, null], "900 K": [-190, -171, -73, null]}, "seebeck_coefficient_with_scattering_by_density_of_states_microvolt_per_K": {"300 K": [-140, -27, -1, null], "600 K": [-209, -66, -2, null], "900 K": [-165, -100, -8, null]}, "seebeck_coefficient_by_axis_microvolt_per_K": {"a": {"300 K": [-198, -69, -23, null], "600 K": [-264, -131, -47, null], "900 K": [-188, -168, -69, null]}, "b": {"300 K": [-199, -70, -24, null], "600 K": [-264, -132, -49, null], "900 K": [-190, -170, -73, null]}, "c": {"300 K": [-201, -72, -25, null], "600 K": [-269, -135, -51, null], "900 K": [-192, -174, -76, null]}}, "conductivity_over_relaxation_time_1e18_per_ohm_m_s": {"300 K": [0.25, 2.0, 11, null], "600 K": [0.26, 1.8, 11, null], "900 K": [0.79, 1.8, 10, null]}, "conductivity_over_relaxation_time_by_axis_1e18_per_ohm_m_s": {"a": {"300 K": [0.24, 1.8, 9.6, null], "600 K": [0.24, 1.7, 9.4, null], "900 K": [0.72, 1.6, 9.0, null]}, "b": {"300 K": [0.25, 1.9, 10, null], "600 K": [0.25, 1.7, 10, null], "900 K": [0.76, 1.7, 9.8, null]}, "c": {"300 K": [0.28, 2.2, 13, null], "600 K": [0.29, 2.0, 12, null], "900 K": [0.88, 2.0, 12, null]}}, "undoped_seebeck_coefficient_microvolt_per_K": {"300 K": -559, "600 K": -270, "900 K": -185}, "undoped_seebeck_coefficient_with_scattering_by_density_of_states_microvolt_per_K": {"300 K": -600, "600 K": -276, "900 K": -174}, "undoped_seebeck_coefficient_by_axis_microvolt_per_K": {"a": {"300 K": -555, "600 K": -267, "900 K": -182}, "b": {"300 K": -546, "600 K": -267, "900 K": -185}, "c": {"300 K": -574, "600 K": -276, "900 K": -186}}, "undoped_conductivity_over_relaxation_time_1e18_per_ohm_m_s": {"300 K": 0.0011, "600 K": 0.12, "900 K": 0.71}, "undoped_conductivity_over_relaxation_time_by_axis_1e18_per_ohm_m_s": {"a": {"300 K": 0.001, "600 K": 0.12, "900 K": 0.66}, "b": {"300 K": 0.001, "600 K": 0.12, "900 K": 0.69}, "c": {"300 K": 0.0011, "600 K": 0.13, "900 K": 0.79}}, "undoped_carriers_of_each_sign_per_cm3": {"300 K": 3700000000000000.0, "600 K": 5.3e+17, "900 K": 3.8e+18}, "fermi_level_above_the_conduction_band_bottom_eV": {"300 K": [0.02, 0.15, 0.46, null], "600 K": [-0.03, 0.12, 0.45, null], "900 K": [0.0, 0.09, 0.43, null]}, "conductivity_mass_in_electron_masses": {"300 K": [0.11, 0.14, 0.26, null], "600 K": [0.13, 0.16, 0.27, null], "900 K": [0.16, 0.18, 0.28, null]}, "seebeck_mass_in_electron_masses": {"300 K": [0.096, 0.11, 0.18, null], "600 K": [0.11, 0.12, 0.18, null], "900 K": [0.12, 0.13, 0.18, null]}, "highest_power_factor_over_relaxation_time_1e10_W_per_m_K2_s": {"300 K": 1.1, "600 K": 3.2, "900 K": 5.9}, "doping_at_that_power_factor_per_cm3": {"300 K": 3e+18, "600 K": 1e+19, "900 K": 3e+19}, "seebeck_coefficient_at_that_power_factor_microvolt_per_K": {"300 K": -134, "600 K": -124, "900 K": -116}, "gap_of_these_bands_eV": 0.38}, "ground_state": {"method": "r²SCAN", "program": "dft", "energy_above_hull_meV_per_atom": 0, "magnetic_order": "none"}, "notes_on_the_results": {"notes": ["The undoped crystal's own electrons and holes change the coefficient by 10 μV/K or more up to 10¹⁸ per cm³ at 600 K and up to 10¹⁹ at 900 K, and the second set's often at heavier doping and lower temperature too. Those values hang on the gap, and on giving electrons and holes the same relaxation time. r²SCAN usually makes a gap too narrow. HSE06 gives these bands a gap of 1.21 eV.", "The bands have a gap of 0.38 eV, against a gap of 0.40 eV without spin–orbit coupling.", "Within 0.3 eV of their bottom, the conduction bands have minima at Γ (one valley).", "A null Seebeck coefficient at one doping is where the Fermi level would lie over 0.5 eV beyond the gap, which wasn't calculated."]}, "run_times": {"this_property": ["r²SCAN+SOC single point with band energies, 4 runs (16 atoms, 54 k-points): from 33 s (bands at 27 k-points) to 63 s (bands at 58 k-points) on 16 vCPUs (AMD EPYC), summing to 3.0 min.", "BoltzTraP2, band interpolation and Boltzmann transport (16 atoms, 22 bands, 122 irreducible k-points): 9 s on 4 vCPUs (Intel Xeon).", "BoltzTraP2, band interpolation and search for valleys (16 atoms, 22 bands, 122 irreducible k-points): 5 s on 4 vCPUs (Intel Xeon).", "Together these used 49 vCPU-minutes."]}}